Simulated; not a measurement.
{"formula": "V4GaGeN2", "space_group": "P-6m2", "property": "plasma frequency and Fermi velocity", "method": {"name": "r²SCAN", "program": "The DFT code and BoltzTraP2 26.3.1", "known_error": "In our tests on 28 metals, its plasma frequencies missed the measured ones by 13% in the median and were mostly too high, most of all in the magnets Fe and FeSn, at 1.7 and 2.6 times the measured."}, "notes": ["BoltzTraP2 interpolated the bands from 208 irreducible k-points. The sums over the Fermi surface are at 300 K, without spin–orbit coupling. The plasma frequency is Drude's, unscreened. All electrons are taken to have one mean free path λ, which isn't calculated. Correlations that make electrons heavier are left out.", "These are the figures of the magnetic order that is given, and can change much with that order.", "The remaining notes are on the crystal's structure and ground state.", "r²SCAN can give a metal moments that are too large, or that the real one lacks, and can choose the wrong order."], "values": {"plasma_frequency_eV": 3.89, "rms_fermi_velocity_1e5_m_per_s": 3.73, "resistivity_times_mean_free_path_1e-16_ohm_m2": 12.9, "lowest_plasma_frequency_eV": 2.68, "highest_plasma_frequency_eV": 4.38, "resistivity_times_mean_free_path_along_best_axis_1e-16_ohm_m2": 9.79, "resistivity_times_mean_free_path_along_worst_axis_1e-16_ohm_m2": 34.4, "spin_polarisation_of_current_percent": -14}, "structure": {"cell": {"a": 2.967, "c": 12.403}, "sites": [["V", "2g", 0, 0, 0.3371], ["V", "2h", "1/3", "2/3", 0.1684], ["Ga", "1a", 0, 0, 0], ["Ge", "1d", "1/3", "2/3", 0.5], ["N", "2i", "2/3", "1/3", 0.2525]], "relaxed_in": "r²SCAN", "starting_structure": "a calculated one from the Open Quantum Materials Database"}, "ground_state": {"method": "r²SCAN", "program": "dft", "energy_above_hull_meV_per_atom": 45, "magnetic_order": "ferrimagnetic"}, "notes_on_the_results": {"notes": ["The plasma frequency is 4.38 eV in the ab plane and 2.68 along c, with a root mean square of 3.89.", "The resistivity times λ is 9.79 × 10⁻¹⁶ Ω m² in the ab plane and 34.4 along c, with a harmonic mean of 12.9.", "The mean plasma frequency is 2.55 eV for the majority spin and 2.94 eV for the minority spin, which add in squares. In these sums the two spins have 0.22 and 0.27 states per eV and atom, with root-mean-square velocities of 3.63 and 3.81 × 10⁵ m/s. With one relaxation time, the current's spin polarisation is 14%, in favour of the minority spin."]}, "run_times": {"this_property": ["r²SCAN single point with band energies, 3 runs (8 atoms, 1,156 k-points, spin-polarised): from 14 s (bands at 90 k-points) to 27 s (bands at 320 k-points) on 16 vCPUs (AMD EPYC), summing to 55 s.", "BoltzTraP2, band interpolation and Boltzmann transport, 2 runs (8 atoms, 12 bands): 7 s (90 irreducible k-points) and 7 s (208 irreducible k-points) on 4 vCPUs (AMD EPYC).", "Together these used 16 vCPU-minutes."]}}